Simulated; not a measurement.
{"formula": "La8Sn3Bi3", "space_group": "C2", "property": "relaxed structure and formation energy", "method": {"name": "r²SCAN+rVV10", "program": "dft"}, "notes": ["A learned potential took the relaxation's first steps, and DFT finished it. No distortion of lower symmetry was looked for, except any that an order of spins or orbitals brings, so the crystal may be unstable against one.", "The values with spin–orbit coupling rest on a further run, with no atom moved and the spins started along c. All the others leave it out.", "The hull is built from a list of measured and predicted phases of these elements, in the same method. Most of those were relaxed by a learned potential and then loosely by DFT, which in a few left the potential's cell as it was.", "Without spin–orbit coupling, which lowers free atoms of Tl, Pb, Bi and Po, the cohesive energy is too high.", "The states at the Fermi level are averaged over about 0.1 eV.", "A label such as La1 counts that element's sites, in the structure's order.", "The formation energy is relative to double hcp La, grey Sn and rhombohedral Bi.", "Our list of phases has no other structure of this formula, so none was compared."], "caution": "Some of these results are doubtful; see the notes after them.", "values": {"formation_energy_eV_per_atom": -1.04, "energy_above_hull_meV_per_atom": 5, "cohesive_energy_eV_per_atom": 4.75, "band_gap_eV": 0.0, "states_at_fermi_level_per_eV_per_atom": 0.81, "unenhanced_sommerfeld_coefficient_mJ_per_K2_per_mol_of_atoms": 1.92, "density_g_per_cm3": 7.35, "volume_Å3_per_atom": 33.78, "magnetic_order": "ferromagnetic", "kind_of_order_is_decided_in_this_method": false, "net_moment_μB_per_formula_unit": 2.49, "formation_energy_with_spin_orbit_eV_per_atom": -1.033, "band_gap_with_spin_orbit_eV": 0.0, "dimensions_of_bonding": 3, "is_polar": true, "nearest_neighbours_Å": {"La–Sn": 3.22, "La–Bi": 3.27}, "neighbours": {"La1 and La4": "3 Sn at 3.22 to 3.55 Å, 3 Bi at 3.27 to 3.57 Å and 3 La at 3.74 to 3.90 Å", "La2 and La3": "3 Sn at 3.23 to 3.53 Å, 3 Bi at 3.28 to 3.56 Å and 3 La at 3.67 to 3.84 Å", "Sn1 and Sn2": "8 La at 3.22 to 3.55 Å", "Bi1 and Bi2": "8 La at 3.27 to 3.57 Å"}, "lowest_mixture_of_other_formulas": [{"formula": "La5Sn2Bi2", "space_group": "Cmce", "share_of_atoms": 0.771, "formation_energy_eV_per_atom": -1.078, "structure_is_from": "Alexandria"}, {"formula": "La2Bi", "space_group": "I4/mmm", "share_of_atoms": 0.129, "formation_energy_eV_per_atom": -0.93, "structure_is_from": "the Materials Project"}, {"formula": "La4Sn3", "space_group": "I-43d", "share_of_atoms": 0.1, "formation_energy_eV_per_atom": -0.941, "structure_is_by_analogy": true}], "energy_above_that_mixture_meV_per_atom": 5}, "structure": {"cell": {"a": 13.877, "b": 9.807, "c": 9.807, "beta": 134.87}, "sites": [["La", "4c", 0.0733, 0, 0.7581], ["La", "4c", 0.0732, 0.6401, 0.8942], ["La", "4c", 0.1738, 0.247, 0.2414], ["La", "4c", 0.1796, 0.3884, 0.6124], ["Sn", "2a", 0, 0.9412, 0], ["Sn", "4c", 0.124, 0.32, 0.8741], ["Bi", "2b", 0, 0.6961, 0.5], ["Bi", "4c", 0.2495, 0.0675, 0.623]], "relaxed_in": "r²SCAN+rVV10", "before_relaxation": {"source": "a guess, made by putting other elements into another crystal's structure, and relaxing or resizing it with learned potentials", "space_group": "C2", "cell": {"a": 13.906, "b": 9.827, "c": 9.825, "beta": 134.94}, "sites": [["La", "4c", 0.0711, 0, 0.7563], ["La", "4c", 0.0714, 0.6371, 0.8907], ["La", "4c", 0.1769, 0.2488, 0.2433], ["La", "4c", 0.1812, 0.3877, 0.615], ["Sn", "2a", 0, 0.944, 0], ["Sn", "4c", 0.1254, 0.3183, 0.876], ["Bi", "2b", 0, 0.6927, 0.5], ["Bi", "4c", 0.2499, 0.0678, 0.625]]}}, "notes_on_the_results": {"notes": ["The relaxed crystal is itself among the listed phases, one built by analogy with a form of La₈Pb₃Bi₃.", "The magnetic order is undecided, since the lowest states are too close to rank with confidence. DFT often gives a metal weak moments that the real one lacks, so this one's may not be real.", "Its states at the Fermi level have no value with spin–orbit coupling, since the ground state and the further runs with it and without it don't all have the same net moment, which may or may not be the coupling's doing."], "on_the_method": {"known_error": "On compounds with a large volume per atom in our tests, it missed measured formation enthalpies by 0.06 eV per atom and volumes by 1.7% on average. Its competing phases and elements may have used any of our builds. Put on one zero, their energies agreed within 0.13 meV per atom in nine of ten, but about one magnetic run in fifty ended in another state."}}, "run_times": {"relaxation_and_ground_state": ["The learned potential PET-MAD, first guess at the structure, which DFT may not use (14 atoms): 9 s on 4 vCPUs (Intel Xeon).", "r²SCAN+rVV10 single point (14 atoms, 24 k-points, spin-polarised): 53 s on 4 vCPUs (AMD EPYC).", "r²SCAN+rVV10 single point, 10 runs: from 16 s (14 atoms, 105 k-points, light settings) to 74 s (14 atoms, 192 k-points, spin-polarised) on 16 vCPUs (AMD EPYC), summing to 6.5 min.", "r²SCAN+rVV10 relaxation (14 atoms, 105 k-points, spin-polarised, 5 steps): 84 s on 16 vCPUs (AMD EPYC).", "r²SCAN+rVV10 single point with band energies, 3 runs (14 atoms, 192 k-points, spin-polarised): from 78 s (bands at 5 k-points) to 2.7 min (bands at 171 k-points) on 16 vCPUs (AMD EPYC), summing to 5.4 min.", "r²SCAN+rVV10 single point with density of states, 2 runs (14 atoms, 45 k-points, 360-point k-mesh for the density of states, spin-polarised): 74 to 95 s each on 16 vCPUs (AMD EPYC).", "r²SCAN+rVV10+SOC single point with density of states (14 atoms, 45 k-points, 360-point k-mesh for the density of states): 6.8 min on 16 vCPUs (AMD EPYC).", "Together these used 6.2 vCPU-hours."]}}